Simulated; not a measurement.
{"formula": "MgIn2S4", "space_group": "P4_122", "property": "orbital make-up of the electronic states", "method": {"name": "r²SCAN, with Löwdin's projections of the states", "program": "our DFT code", "known_error": "In our tests on 61 crystals, our DFT code and VASP agreed within 0.05 eV on a centre and 1 point on a share nine times in ten, but another choice of orbitals often changes a share by 10 to 60% of itself, and typically moves a centre by 0.1 eV, or by 0.3 for an early metal's d and 0.7 for a metal's p."}, "notes": ["Our DFT code projects the states on free atoms' orbitals, made orthogonal by Löwdin's method, and our own script averages over energy, so counts and shares are approximate.", "A shell's centre is the mean energy of the middle 80% of its filled states, over all its element's atoms, and its marks are the means around their 10% and 90% points. Its count includes its share of the bonds, so a formally empty shell has one too.", "Energies are from the valence-band top, and states are counted down to −17 eV. A shell may have gaps between its marks, so its centre is a mean and needn't be a level. Weight in a distant band can pull a mark far out, and the centre too.", "The shares of the highest filled and the lowest empty state are means over any states that are degenerate with them. Those within 0.3 eV can differ, since a flatter band nearby can outweigh that state.", "The rest of the states lies in shells that aren't named, such as most elements' outer s, or in no orbital, as between the atoms. Most metals' empty p shells aren't projected on, so their neighbours' counts and shares take in part of that weight.", "These states are calculated without spin–orbit coupling, which would split In 5p.", "The remaining notes are on the crystal's structure and ground state.", "The gap in r²SCAN is typically 20 to 30% too narrow, by our tests."], "values": {"filled_shells": {"In 5s": {"electrons_per_atom": 0.9, "centre_eV": -5.99, "lower_mark_eV": -12.3, "upper_mark_eV": -3.3}, "In 5p": {"electrons_per_atom": 1.5, "centre_eV": null, "lower_mark_eV": null, "upper_mark_eV": -1.4}, "S 3p": {"electrons_per_atom": 4.9, "centre_eV": -1.88, "lower_mark_eV": -4.5, "upper_mark_eV": -0.3}}, "shares_within_0.3_eV_of_the_valence_band_top_percent": {"S 3p": 97, "the rest": 2}, "shares_within_0.3_eV_of_the_conduction_band_bottom_percent": {"In 5s": 48, "S 3p": 21, "In 5p": 1, "the rest": 30}, "shares_of_the_highest_filled_state_percent": {"S 3p": 98, "the rest": 2}, "shares_of_the_lowest_empty_state_percent": {"In 5s": 52, "S 3p": 14, "the rest": 34}}, "structure": {"cell": {"a": 7.611, "c": 10.76}, "sites": [["Mg", "4a", 0, 0.2419, 0], ["In", "4b", 0.5, 0.2398, 0], ["In", "4c", 0.2512, 0.2512, 0.375], ["S", "8d", 0.0125, 0.2469, 0.76], ["S", "8d", 0.2476, 0.4785, 0.9932]], "relaxed_in": "r²SCAN", "starting_structure": "a calculated one from the Open Quantum Materials Database"}, "ground_state": {"method": "r²SCAN", "program": "our DFT code", "energy_above_hull_meV_per_atom": 0, "magnetic_order": "none"}, "notes_on_the_results": {"notes": ["Part of In 5p lies far down, among the s bands, which pull its lower mark down to −12.2 eV, and can pull its centre too, which comes out at −5.60 eV, so neither is given as a value."]}, "run_times": {"this_property": ["Our DFT code, r²SCAN single point with density of states (28 atoms, 48 k-points, 384-point k-mesh for the density of states): 93 s on 16 vCPUs (AMD EPYC)."]}}